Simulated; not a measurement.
{"film": "amorphous In–Ga–Zn oxide (In:Ga:Zn = 2:1:1)", "defect": "a proton", "series": "Protons in whole cells of amorphous In–Ga–Zn oxides, from film to film", "method": "Plane-wave PAW DFT in our DFT code, at the one k-point (¼, ¼, ¼) and at the film's own fixed lattice. r²SCAN found the structures, with the middle of a smooth cutoff at 330 eV in the searches and then at 540 eV. HSE06, DD-PBE0 and HISS are single points at those structures, at 510 eV. DD-PBE0 has 1/ε∞ = 0.267 of exact exchange, by the film's calculated ε∞, and HISS is a double range-separated hybrid. An even number of electrons was relaxed without spin, and then tested for a lower magnetic state in r²SCAN, but not in the hybrids. \"HSE06, relaxed\" has each structure converged again in HSE06. The search alone was at the k-point (½, ½, ½). A site is named by the metals about its O in the perfect film. The proton was relaxed from three starts on every O, and from more on the lower ones, with no anneal of the film. The hydride was relaxed in holes throughout the cell, and again about the lowest. A minimum or a hop wasn't kept if its atoms that move over 0.5 Å are 20 or more, and form a chain across the cell, and so join their own images. A glass can relax for good when it's disturbed. So at low or limiting minima the defect was undone and the film relaxed, and any gain of over 0.05 eV was added back there, and at each minimum that is nearer to that film than to the first. That test can miss a gain, so a low site may still owe some of its depth to one. It can also find a gain that a form hadn't taken, which puts that form too high. At −1, H was also searched throughout the cell as a hydroxyl beside two electrons that metals trap, mostly by drawing two metals together as the O between them made way. That search was at (¼, ¼, ¼), and passed over any form whose undoing left the glass itself lower. Each such form has its own correction for images. It had no hops, so how fast it arises is unknown. Hops between those minima were then tried in rounds, the likeliest to carry the flow first, by nudged elastic bands or from guessed saddles, and each saddle was converged and relaxed down both sides. It gets the lesser of their gains, and lies no lower than either. A converged elastic band also joins its own ends, at its top, and a low one that failed to was run longer, with twice the images. A band can step over a narrow saddle or a gain, or pass through a minimum or a hop that spans the cell, and so may join its ends too low. The search paired only minima whose O lie within 3.5 Å in the perfect film, and tried at most two hops between two O. But the film can shift two O together, so a last stage also allowed pairs whose O lie further apart, and any hop that was guessed to be low. It tried those that were likely to lower the way across, in up to six rounds. The long-range barrier is the top of the lowest way that was found from a site to its own periodic image, over the cell's lowest site, without the zero-point energy. The diffusivity D is that of one defect in equilibrium on the whole periodic network, as the mean of three axes. The search aims at the lowest way in any direction, so D is often that of one channel, which repeats from cell to cell. Rates are from harmonic transition-state theory with quantum modes and no thermal expansion, times Skodje and Truhlar's tunnelling factor for a parabolic barrier. A prefactor is one saddle's rate divided by exp(−barrier/kT), so it includes the zero-point energy, which the barrier leaves out. Every method's rate has r²SCAN's prefactor, in which any other mode within 15 cm⁻¹ of zero counts as 15. The modes are the whole cell's, at the search's settings. A site's share of the time includes its vibrations' free energy, and a rate from the lowest site counts only for that site's share. Only the sites and saddles that matter most were converged at 540 eV, and have their own hybrids and modes. The rest keep the search's energies, moved as those moved on average, though a hybrid can reorder them by a few tenths of an eV. A linear fit of ours, of the hybrids' energies to interatomic distances, then picked any further minima of charge +1 that a hybrid might put under the lowest, and up to three of those were converged too. One was passed over if it lay in another relaxed film, or if its own or a neighbour's undoing showed a gain in r²SCAN, or by that fit one of over half its depth in a hybrid. No value is the fit's. It also picked saddles to converge, where their assumed heights made a hybrid's way across seem too low or too high. A step's free energy is never taken as lower than that of either end. Where unconverged minima more than halved D in that way, the weightiest were converged too. A missed hop would make D too low, and a missed deeper site too high. A real film also has rarer and deeper sites than one cell, and other defects that trap, so fewer defects should move more slowly there. A formation energy has the Fermi level at the same method's conduction edge, with the atoms at rest, counts O from ½O₂ and H from ½H₂, and has Kumagai and Oba's correction for a charge's images, as the mean over the cell's converged structures at that charge. The level is the Fermi level at which the lowest forms that were found at the two charges tie, wherever they lie in the cell. It's counted from that edge, so one in the gap is negative. D at the edge is for the Fermi level at the conduction edge, if the proton freely becomes the cell's lowest hydride or, where that was searched, its lowest hydroxyl beside two trapped electrons, which are assumed not to move. It counts H's own three modes in each. A hydride can in fact hop, which may raise it by several decades where the (+1/−1) level is in the gap, while a lower form at −1 would lower it. In, Ga and Zn count as bonded to O within 2.65, 2.35 and 2.5 Å, and to H within 2.45, 2.2 and 2.25. A bond to O is broken or made if it passes that by 0.15 Å on both sides.", "film's_making": "The film is modelled by 8 cubic, periodic and stoichiometric cells of 171 atoms, with no surface and no hydrogen of their own. A learned potential cooled each from a melt, at 10 K/ps from 1,900 to 700 K, at no pressure. r²SCAN relaxed the cells to zero pressure, though a cube keeps a shear stress of about 1 GPa, and aged them: it put a vacancy (neutral, and +2) or a proton at each O, or a hydride beside each metal atom, relaxed, undid that and relaxed again, and kept any form that was over 0.04 eV lower with no O–O or metal–metal bond. A wider search can still find lower ones. A sputtered or ALD film isn't made so, and its structure may differ.", "known_errors": "In six cells of different compositions, r²SCAN's search went on with more starts at every O and about 70% more hops, but within its limits on which minima it pairs. That moved the barrier by at most 0.04 eV (3%), and D at 300 °C by at most 0.4 of a decade. An anneal by a learned potential, of 32 ps at up to 900 K, then led to a deeper site in two, by 0.12 and 0.18 eV (9 and 15% of the barrier, and about a decade in D), or in all six, by up to 0.5, if changes that span the cell count. In 14 cells the lowest site and the two weightiest saddles were converged again in a cell eight times as large, in r²SCAN at the lower cutoff and with no new search. The heights of 27 saddles moved by 0.12 eV (root mean square; 9% of the mean barrier), and by up to 0.3, while 1 didn't converge. None of those cells was of lowered density. Some of a site's depth in a hybrid may be a gain of the film's that r²SCAN lacks. The remaining tests were of single hops in such films. At the full cutoff and with opposite finite differences, 12 hops' r²SCAN prefactors moved by 0.08 of a decade (root mean square; 20%), but the harmonic approximation itself wasn't tested. At the same structures, 31 r²SCAN barriers differed in VASP by 0.05 eV (root mean square; 6%). Against the RPA at the same structures, 36 barriers of defects with H were on average 12% lower in r²SCAN, and 7 to 8% in HSE06 and DD-PBE0, while HISS's scattered by 12%. For 24 of bare vacancies, the root mean square difference was 5% in HSE06 and DD-PBE0, 10% in r²SCAN and 14% in HISS.", "lab_check": "For H⁺ in crystalline In₂O₃, HSE06's diffusivity at 450 °C was 6 times the measured one, within our bar of 30 times, but its activation energy was 44% (0.21 eV) too high, which misses our bar of 25%. In amorphous InGaZnO₄, HSE06's diffusivity (a geometric mean of eight cells) was off from four measured ones by a factor of 12 (from the logarithms' root mean square), within the bar of 30, being about 12 times too low at 100 °C and 19 times too high at 400. Its activation energy was 54% (0.44 eV) over the slope through those four, which misses the bar of 25%, and the other methods' were 46 to 68% over. The search was widened after the first comparison, in which HSE06 had a factor of 14 and 61%. The four are from one study, by way of a later paper's figure, of films rich in H whose ratio we took to be 1:1:1, and don't lie on one line: deuterium's slope up to 200 °C is 0.89 eV, and H's from 300 °C is 1.29. In crystalline ZnO, where we set no bar as measured slopes disagree, HSE06's diffusivity at 300 °C was about 85 times two measured ones, which traps may lower. Models of films' anneals and transistors' drift that were built on like calculations have missed their tests against measurements.", "cell": {"name": "cell 5", "atoms": "In36 Ga18 Zn18 O99", "side_Å": 13.19, "film's_density_g/cm³": 6.1, "defects_per_cm³": "4e+20"}, "search": "444 relaxations and 376 tried hops (16 of them in the last stage) gave 346 minima and 342 saddles that were kept. Of those, 4 sites and 19 tops were converged at 540 eV and kept, which in r²SCAN at 300 °C have 99% of the defect's time and 80% of the resistance. The main ones are given.", "lowest_sites": [{"site": "O 156 (In2)", "hydrogen": [{"nearest_O_Å": 0.997, "next_O_Å": 1.72, "between_those_O_Å": 2.72, "nearest_O's_metals": "In at 2.08 Å (4 O), In at 2.09 Å (4 O)", "Bader_charge_e": 0.64}], "film's_change": {"furthest_move": "O by 0.27 Å"}, "over_the_lowest_eV": {"r²SCAN": 0.0, "HSE06": 0.0, "DD-PBE0": 0.0, "HISS": 0.0, "HSE06, relaxed": 0.0}, "share_of_the_defect's_time_in_r²SCAN": {"100 °C": "63%", "400 °C": "35%"}}, {"site": "O 156 (In2)", "hydrogen": [{"nearest_O_Å": 0.999, "next_O_Å": 1.72, "between_those_O_Å": 2.71, "nearest_O's_metals": "In at 2.08 Å (4 O), In at 2.09 Å (4 O)", "Bader_charge_e": 0.64}], "film's_change": {"furthest_move": "O by 0.56 Å", "move_over_0.5_Å": "1 O", "bonds_broken": "1 In–O", "bonds_made": "1 In–O"}, "over_the_lowest_eV": {"r²SCAN": 0.03, "HSE06": 0.03, "DD-PBE0": 0.04, "HISS": 0.05, "HSE06, relaxed": 0.03}, "share_of_the_defect's_time_in_r²SCAN": {"100 °C": "22%", "400 °C": "19%"}}, {"site": "O 156 (In2)", "hydrogen": [{"nearest_O_Å": 0.984, "next_O_Å": 1.86, "between_those_O_Å": 2.84, "nearest_O's_metals": "In at 2.08 Å (4 O), In at 2.12 Å (4 O)", "Bader_charge_e": 0.63}], "film's_change": {"furthest_move": "Ga by 1.04 Å", "move_over_0.5_Å": "1 Ga", "bonds_broken": "1 Ga–O", "bonds_made": "1 Ga–O"}, "over_the_lowest_eV": {"r²SCAN": 0.12, "HSE06": 0.18, "DD-PBE0": 0.19, "HISS": 0.26, "HSE06, relaxed": 0.19}, "share_of_the_defect's_time_in_r²SCAN": {"100 °C": "15%", "400 °C": "43%"}}], "lowest_way_across_in_r²SCAN": {"steps": 21, "sites": "O 161 (InGaZn), O 156 (In2), O 139 (InGa2), O 102 (InGaZn), O 137 (InGaZn), O 78 (In3Ga), O 76 (In2Zn), O 95 (GaZn2), O 161 (InGaZn)"}, "limiting_steps": [{"step": "the proton turns on its O", "top": "a saddle", "sites": ["In2Zn"], "H_moves_Å": 2.83, "film's_change": {"furthest_move": "O by 0.84 Å", "move_over_0.5_Å": "1 O"}, "hydrogen": [{"nearest_O_Å": 0.982, "next_O_Å": 1.88, "between_those_O_Å": 2.67, "nearest_O's_metals": "Zn at 2.15 Å (4 O), In at 2.15 Å (6 O), In at 2.33 Å (6 O)", "Bader_charge_e": 0.57}], "atoms_within_3.5_Å_of_the_moving_H_xyz": "H 0.00 0.00 0.00; O -0.07 0.79 -0.58; O -0.39 -1.83 -0.17; Zn 0.68 -1.00 -1.51; In -1.23 1.61 1.04; O 0.31 1.27 2.44; O 2.47 -1.25 -0.89; O -2.59 0.05 1.44; Zn 0.33 -2.77 1.33; Zn 0.14 -0.52 3.15; O 1.71 -1.54 2.26; In 3.03 -0.60 0.99; In 0.34 2.77 -1.74; Ga -1.92 -2.62 -1.00; O -0.83 3.40 -0.14", "imaginary_wavenumber_cm⁻¹": 550, "over_the_lowest_site_eV": {"r²SCAN": 1.53, "HSE06": 1.58, "DD-PBE0": 1.59, "HISS": 1.64, "HSE06, relaxed": 1.59}, "prefactor_from_r²SCAN's_lowest_site_THz": {"100 °C": 12.0, "200 °C": 12.0, "300 °C": 12.0, "400 °C": 12.0}, "share_of_the_network's_resistance_in_r²SCAN": {"100 °C": "32%", "400 °C": "22%"}, "sets_the_barrier_in": ["HSE06", "DD-PBE0", "HSE06, relaxed"]}, {"step": "the film rearranges about the defect", "top": "a saddle", "sites": ["InGaZn"], "H_moves_Å": 0.23, "film's_change": {"furthest_move": "In by 1.27 Å", "move_over_0.5_Å": "1 In", "bonds_broken": "2 In–O", "bonds_made": "1 In–O"}, "hydrogen": [{"nearest_O_Å": 0.979, "next_O_Å": 2.15, "between_those_O_Å": 2.82, "nearest_O's_metals": "Ga at 1.88 Å (4 O), Zn at 2.10 Å (4 O), In at 2.38 Å (4 O)", "Bader_charge_e": 0.59}], "atoms_within_3.5_Å_of_the_moving_H_xyz": "H 0.00 0.00 0.00; O -0.28 -0.91 0.22; O 0.31 1.56 1.44; Ga 0.49 -2.00 -1.10; In -0.39 0.02 2.40; Zn -2.34 -0.74 -0.17; O 2.73 -0.04 -0.15; O -2.49 0.95 0.65; O -0.84 1.96 -1.73; O 1.04 -0.80 -2.42; In 2.09 1.78 0.55; O -2.31 -0.77 -2.11; In -0.79 0.37 -3.14", "imaginary_wavenumber_cm⁻¹": 63, "over_the_lowest_site_eV": {"r²SCAN": 1.52, "HSE06": 1.67, "DD-PBE0": 1.69, "HISS": 1.86, "HSE06, relaxed": 1.68}, "prefactor_from_r²SCAN's_lowest_site_THz": {"100 °C": 7.8, "200 °C": 8.2, "300 °C": 8.6, "400 °C": 8.9}, "share_of_the_network's_resistance_in_r²SCAN": {"100 °C": "23%", "400 °C": "12%"}, "sets_the_barrier_in": ["r²SCAN"]}, {"step": "the proton turns on its O", "top": "a saddle", "sites": ["InGaZn2"], "H_moves_Å": 1.9, "film's_change": {"furthest_move": "O by 0.69 Å", "move_over_0.5_Å": "1 O"}, "hydrogen": [{"nearest_O_Å": 0.967, "next_O_Å": 2.06, "between_those_O_Å": 2.84, "nearest_O's_metals": "Ga at 1.92 Å (4 O), Zn at 2.18 Å (5 O), In at 2.55 Å (6 O)", "Bader_charge_e": 0.56}], "atoms_within_3.5_Å_of_the_moving_H_xyz": "H 0.00 0.00 0.00; O 0.49 0.71 -0.45; O -0.16 -2.05 -0.19; Zn -1.62 1.16 -0.76; In 1.73 -1.34 0.42; O 0.50 -0.84 2.10; O -2.42 0.07 0.67; Ga 1.68 1.75 0.63; In -1.41 -1.59 1.39; O 2.90 0.39 0.87; O -1.83 0.46 -2.58; O -1.10 3.08 -0.42; O 0.89 2.50 2.03", "imaginary_wavenumber_cm⁻¹": 459, "over_the_lowest_site_eV": {"r²SCAN": 1.52, "HSE06": 1.5, "DD-PBE0": 1.5, "HISS": 1.5, "HSE06, relaxed": 1.51}, "prefactor_from_r²SCAN's_lowest_site_THz": {"100 °C": 3.4, "200 °C": 4.0, "300 °C": 4.4, "400 °C": 4.7}, "share_of_the_network's_resistance_in_r²SCAN": {"100 °C": "15%", "400 °C": "8%"}}, {"step": "the proton moves to another O", "top": "a saddle", "sites": ["GaZn2", "In2GaZn"], "H_moves_Å": 2.11, "film's_change": {"furthest_move": "O by 0.38 Å"}, "hydrogen": [{"nearest_O_Å": 1.164, "next_O_Å": 1.27, "between_those_O_Å": 2.36, "nearest_O's_metals": "Zn at 1.97 Å (5 O), Zn at 1.99 Å (4 O), Ga at 2.09 Å (6 O)", "Bader_charge_e": 0.61}], "atoms_within_3.5_Å_of_the_moving_H_xyz": "H 0.00 0.00 0.00; O 0.73 0.69 -0.59; O -1.06 -0.69 0.09; Ga -0.92 0.15 -1.75; Zn 2.36 -0.10 0.19; In -1.78 0.84 1.54; O 0.09 0.64 2.50; O 0.26 -0.99 -2.71; Zn -0.89 -2.76 0.77; O -2.17 1.60 -1.42; Zn 1.69 2.08 -1.65; O -1.44 2.82 1.00; O 0.86 -3.25 0.09; In 1.17 -2.60 -1.81", "imaginary_wavenumber_cm⁻¹": 845, "over_the_lowest_site_eV": {"r²SCAN": 1.54, "HSE06": 1.55, "DD-PBE0": 1.57, "HISS": 1.71, "HSE06, relaxed": 1.55}, "prefactor_from_r²SCAN's_lowest_site_THz": {"100 °C": 1100.0, "200 °C": 480.0, "300 °C": 280.0, "400 °C": 200.0}, "share_of_the_network's_resistance_in_r²SCAN": {"100 °C": "0%", "400 °C": "0%"}, "sets_the_barrier_in": ["HISS"]}], "long-range_barrier_eV": {"r²SCAN": 1.52, "HSE06": 1.58, "DD-PBE0": 1.59, "HISS": 1.71, "HSE06, relaxed": 1.59}, "its_range_across_methods": {"eV": 0.19, "percent_of_their_mean": 12}, "that_barrier_plus_the_lowest_site's_formation_energy_eV": {"r²SCAN": -0.06, "HSE06": 0.15, "DD-PBE0": 0.51, "HISS": 0.55, "HSE06, relaxed": 0.18}, "level_(+1/−1)_between_the_lowest_forms,_with_H⁻_alone_at_−1,_from_the_conduction_edge_eV": {"r²SCAN": 1.27, "HSE06": 1.09, "DD-PBE0": 0.72, "HISS": 0.71, "HSE06, relaxed": 1.06}, "that_level_with_the_lower_of_H⁻_and_a_hydroxyl_beside_two_trapped_electrons_eV": {"r²SCAN": 0.92, "HSE06": 0.74, "DD-PBE0": 0.39, "HISS": 0.49, "HSE06, relaxed": 0.71}, "methods_agree_on_that_one's_sign": true, "note_on_it": "In r²SCAN it rests on a shallow trap, whose electrons the band may take in a larger cell.", "diffusivity": {"100 °C": {"log10_of_D_in_cm²/s": {"r²SCAN": -21.5, "HSE06": -22.1, "DD-PBE0": -22.3, "HISS": -23.2, "HSE06, relaxed": -22.2}, "range_in_decades": 1.7, "log10_of_D_at_the_edge": "the same", "proton's_over_deuteron's_in_r²SCAN": 1.5}, "200 °C": {"log10_of_D_in_cm²/s": {"r²SCAN": -17.3, "HSE06": -17.7, "DD-PBE0": -17.8, "HISS": -18.6, "HSE06, relaxed": -17.7}, "range_in_decades": 1.3, "log10_of_D_at_the_edge": "the same", "proton's_over_deuteron's_in_r²SCAN": 1.5}, "300 °C": {"log10_of_D_in_cm²/s": {"r²SCAN": -14.5, "HSE06": -14.8, "DD-PBE0": -14.9, "HISS": -15.6, "HSE06, relaxed": -14.8}, "range_in_decades": 1.1, "log10_of_D_at_the_edge": "the same", "proton's_over_deuteron's_in_r²SCAN": 1.5}, "400 °C": {"log10_of_D_in_cm²/s": {"r²SCAN": -12.6, "HSE06": -12.8, "DD-PBE0": -12.9, "HISS": -13.4, "HSE06, relaxed": -12.8}, "range_in_decades": 0.9, "log10_of_D_at_the_edge": "the same", "proton's_over_deuteron's_in_r²SCAN": 1.5}}, "Arrhenius_fit_of_D": {"activation_energy_eV": {"r²SCAN": 1.49, "HSE06": 1.56, "DD-PBE0": 1.57, "HISS": 1.63, "HSE06, relaxed": 1.56}, "log10_of_D0_in_cm²/s": {"r²SCAN": -1.4, "HSE06": -1.1, "DD-PBE0": -1.1, "HISS": -1.3, "HSE06, relaxed": -1.1}}, "notes": ["The defect was undone at 77 minima of charge +1, and the film gained under 0.05 eV at each."], "run_times": ["rough r²SCAN relaxations of a search, in our DFT code, 71 runs (171 atoms): 38 to 242 s each on 4 vCPUs (AMD EPYC, Intel Xeon).", "rough r²SCAN searches for saddles, from guesses or nudged elastic bands, with their descents, in our DFT code, 120 runs (172 atoms): 857 to 8,202 s each on 4 vCPUs (AMD EPYC, Intel Xeon).", "rough r²SCAN searches for saddles, from guesses or nudged elastic bands, with their descents, in our DFT code, 16 runs (172 atoms): 91 to 437 s each on 8 vCPUs (AMD EPYC, Intel Xeon).", "rough r²SCAN relaxations of a search, in our DFT code, 12 runs (171 atoms): 24 to 88 s each on 8 vCPUs (AMD EPYC, Intel Xeon).", "r²SCAN relaxation and single point, in our DFT code, 4 runs (172 atoms): 12 to 23 s each on one H200.", "single points in HSE06, DD-PBE0, HISS, with the search for lower states, in our DFT code, 16 runs (172 atoms): 40 to 61 s each on one H200.", "HSE06 relaxation and single point, in our DFT code, 4 runs (172 atoms): 22 to 35 s each on one H200.", "the whole cell's rough r²SCAN force constants, by finite differences, in our DFT code, 16 runs (172 atoms): 120 to 177 s each on one H200.", "r²SCAN saddle search and single point, in our DFT code, 12 runs (172 atoms): 13 to 25 s each on one H200.", "HSE06 saddle search and single point, in our DFT code, 12 runs (172 atoms): 29 to 43 s each on one H200.", "the molecule H₂ in each method, in our DFT code (2 atoms): 179 s on 8 vCPUs (AMD EPYC).", "r²SCAN saddle search and single point, in our DFT code, 7 runs (172 atoms): 270 to 872 s each on 8 vCPUs (AMD EPYC, Intel Xeon).", "single points in HSE06, DD-PBE0, HISS, with the search for lower states, in our DFT code, 7 runs (172 atoms): 41 to 56 s each on one H100.", "HSE06 saddle search and single point, in our DFT code, 7 runs (172 atoms): 29 to 41 s each on one H100.", "the whole cell's rough r²SCAN force constants, by finite differences, in our DFT code, 7 runs (172 atoms): 137 to 170 s each on one H100."]}